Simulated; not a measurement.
{"step": "SiH2Br2* → SiHBr2* + H*", "face": "W(110)", "about": "Part of a network of reactions for the thermal atomic layer deposition of W on itself. The slab was cut from the crystal at rev-vdW-DF2's lattice (a = 3.172 Å), and is 6.7 Å thick, with its lowest 50% of atoms held. In rev-vdW-DF2's tests of this slab with Cl, CO and an adatom, a finer k-mesh than the energies' moved an energy of adsorption by up to 0.04 eV (2.1%), a wider cell (where the site was the same) by 0.010 eV (0.5%), and more held layers by 0.02 eV (0.8%), where the percentages are of those energies' mean size.", "method": "Plane-wave PAW DFT in our DFT code. rev-vdW-DF2 made the structures and vibrations, from starts that learned potentials proposed, and r²SCAN+rVV10, optB88-vdW and RPBE are single points on those structures. optB88-vdW is close kin to rev-vdW-DF2, so their agreement shows little, and RPBE has no dispersion, so it binds large fragments too weakly. A star marks what is adsorbed. Each fragment is alone in its cell on a clean face, where a film that grows is crowded and rough. Energies are electronic, with no zero-point energy unless they say so. The slab is W64, with its lowest 32 atoms held, in a cell of 1.14 nm² by 25 Å, with a dipole correction. Its k-mesh is 3×3 for structures and 3×3 for energies, which are extrapolated from a Gaussian smearing of 0.2 eV. Each energy had a search for lower electronic states. rev-vdW-DF2's also tested for a magnet, and the other methods have spin only where it found one. Wavenumbers are with the slab held still, so by the reduced mass the stretch of a bond to one of its atoms is too low, by up to about half where that atom is much the lighter. Reactants and products are each at their lowest found, and apart, from runs that aren't among those timed here. For a metal complex that any cycle doses, a whole silane, H2, O2, O3 and N2O, that is only among the forms in which it lands from the gas. Free molecules and solids were relaxed in rev-vdW-DF2 too, in cells and meshes of their own, and each method has one cutoff for them and the slab. Atoms count as bonded within 1.22 times the sum of their covalent radii plus 0.1 Å, and hollows of different stacking aren't told apart.", "search": "The learned potential PET-MAD began 18 scans and 40 guesses with the bonds half made, and refined the lowest, which it also tried at 24 other places. Another learned potential climbed from 32 copies of the lowest tops. DFT tried 2 of the lowest paths, and a lower one may exist. Moves between sites and conformers are taken to be faster than the step. One calculator jumped between all these structures, which is the likely cause of any warning on its trajectory's energy.", "known_errors": ["Against 15 barriers of small molecules on Ru, Rh, Ir and NiAl, derived from measurements (three are those of functionals that match molecular beams, one of them RPBE), the mean absolute error was 0.41 eV (46% of the mean size) in rev-vdW-DF2, 0.50 (55%) in r²SCAN+rVV10, 0.35 (39%) in optB88-vdW and 0.16 (18%) in RPBE. On average rev-vdW-DF2 put the 7 from the gas 0.56 eV (77%) too low, the 5 splittings on the surface 0.29 eV (31%) too low and the 3 recombinations 0.28 eV (22%) too high. In rev-vdW-DF2, 29 differences between them of over 0.2 eV (0.87 on average) were 58% off, and 86% had the right sign. So rev-vdW-DF2 missed our pass mark (0.2 eV and 25%, with differences under 50% off and 85% right in sign). RPBE met it. Trends between faces are barely tested. No measured case had a halogen, a precursor or a large ligand, or was on Mo or a silicide.", "A random 162 steps were searched again on PET-MAD alone, about three times as hard and from another seed. In rev-vdW-DF2 its top was over 0.1 eV lower (about 14% of a typical barrier) in 24, and that much higher in 11. Only 10 of the lower ones were converged saddles that lead to the products, and those were at most 0.5 eV lower.", "As a test of the program alone, VASP made r²SCAN+rVV10 single points on the same structures for 1099 steps of smaller fragments without spin. Its barriers differed from our DFT code's by a mean 0.004 eV (0.6% of their mean size), and by at most 0.03."], "outcome": "The top is a saddle that was converged on DFT's forces, with a negative curvature along its mode. DFT relaxations from its two sides gave the structures before and after it. Those could stop at 0.05 eV/Å, so either may be a shelf and no true minimum. The saddle's mode hardly changes the reacting Si–H distance, so it's mainly another motion, such as a turn, a slide or an approach to the slab.", "top_above_the_reactants_eV": {"rev-vdW-DF2": 0.13, "r²SCAN+rVV10": 0.24, "optB88-vdW": 0.14, "RPBE": 0.27, "range": "0.14 eV, 72% of their mean size (0.11 eV without RPBE)"}, "top_above_the_free_molecule_eV": {"rev-vdW-DF2": -2.75, "r²SCAN+rVV10": -3.07, "optB88-vdW": -2.55, "RPBE": -1.56, "range": "1.51 eV, 61% of their mean size (0.52 eV without RPBE)", "signs": "agree"}, "reaction_energy_eV": {"rev-vdW-DF2": -0.31, "r²SCAN+rVV10": -0.3, "optB88-vdW": -0.35, "RPBE": -0.41, "range": "0.11 eV, 32% of their mean size (0.05 eV without RPBE)", "signs": "agree"}, "rates": {"about": "By transition-state theory, at kT/h over the highest in free energy of the top and the two sides, with no tunnelling, diffusion or count of equivalent paths. Where two fragments meet, a constant is per site, and is to be multiplied by both coverages. The adsorbate's atoms vibrate harmonically on a rigid slab, with imaginary modes and those under 50 cm⁻¹ raised to that, which understates the entropy of what is loosely bound.", "°C": [200, 300, 400], "forward": {"rev-vdW-DF2_zero_point_change_to_the_top_eV": -0.06, "rev-vdW-DF2_prefactor_over_the_top_at_300_°C_per_s": "4.9e+12", "log10_rate_constant_per_s": {"rev-vdW-DF2": [12.0, 12.1, 12.3], "r²SCAN+rVV10": [10.7, 11.1, 11.4], "optB88-vdW": [11.8, 12.0, 12.1], "RPBE": [10.5, 10.9, 11.2], "range": [1.5, 1.2, 1.1], "range_without_RPBE": [1.3, 1.0, 0.9]}}, "backward": {"rev-vdW-DF2_zero_point_change_to_the_top_eV": -0.05, "rev-vdW-DF2_prefactor_over_the_top_at_300_°C_per_s": "4.8e+12", "log10_rate_constant_per_s": {"rev-vdW-DF2": [8.4, 9.2, 9.8], "r²SCAN+rVV10": [7.4, 8.3, 9.0], "optB88-vdW": [7.9, 8.8, 9.4], "RPBE": [5.9, 7.2, 8.0], "range": [2.5, 2.0, 1.8], "range_without_RPBE": [1.0, 0.9, 0.8]}}, "from_the_gas": {"about": "Of an ideal gas that is trapped at every collision, and then either leaves or takes this step, on 15 sites a nm².", "collisions_per_site_and_s_at_10_Pa": [5900.0, 5300.0, 4900.0], "log10_chance_per_collision": {"rev-vdW-DF2": [0.0, 0.0, 0.0], "r²SCAN+rVV10": [0.0, 0.0, 0.0], "optB88-vdW": [0.0, 0.0, 0.0], "RPBE": [0.0, 0.0, 0.0], "range": [0.0, 0.0, 0.0], "range_without_RPBE": [0.0, 0.0, 0.0]}}}, "in_rev-vdW-DF2": {"apart": {"SiH2Br2*": "Br to 1 W (×2); Si to 4 W; H to 1 W (×2)", "SiHBr2*": "Si to 2 W; H to 1 W; Br to 1 W", "H*": "H to 3 W"}, "along_the_path": {"before": {"eV_against_the_top_on_the_structures_mesh": -0.13, "parting_Si2–H3_Å": 1.72, "bonded": "Br to 1 W (×2); Si to 4 W; H to 1 W (×2)"}, "top": {"eV_against_the_top_on_the_structures_mesh": 0.0, "parting_Si2–H3_Å": 1.69, "bonded": "Br to 1 W (×2); Si to 4 W; H to 1 W (×2)"}, "after": {"eV_against_the_top_on_the_structures_mesh": -2.84, "parting_Si2–H3_Å": 3.4, "bonded": "Br to 3 W (×2); Si to 4 W; H to 3 W (×2)"}}, "at_the_top": {"bonds_to_the_slab_Å": {"Br1–W(s)": [2.73], "Si2–W(s)": [2.5, 2.5, 2.85, 2.99], "H3–W(s)": [1.89], "H4–W(s)": [1.9], "Br5–W(s)": [2.63]}, "own_bonds_Å": {"Br1–Si2": 2.44, "Si2–H3": 1.69, "Si2–H4": 1.69, "Si2–Br5": 2.78}, "bader_charge_e": -0.95, "bader_charges_e": {"Br1": -0.52, "Si2": 1.02, "H3": -0.48, "H4": -0.48, "Br5": -0.48}, "work_function_eV": {"clean": 5.02, "with_it": 4.9}, "d_band_centre_of_the_bonded_atoms_when_clean_eV": 0.0, "largest_move_of_a_slab_atom_Å": 0.1, "wavenumbers_cm-1": "70i 46 48 59 89 147 186 231 290 435 437 899 923 1398 1413", "structure_Å": "Br1 0.00 0.00 2.82; Si2 -1.84 1.30 1.90; H3 -0.94 2.73 1.91; H4 -2.88 -0.03 1.91; Br5 -4.03 2.84 2.68; W(s) -0.04 0.03 0.09; W(s) -0.97 2.69 0.01; W(s) -3.77 2.67 0.07; W(s) -2.86 0.02 0.01"}}, "notes": ["Past the top further bonds part, to give 2 Br* + 2 H* + Si*, so the path doesn't end at the equation's products, and any backward rate follows only from detailed balance."], "doubts": ["Some of these results are doubtful; see the notes after them."], "notes_on_the_results": {"doubts": ["On PET-MAD the molecule broke as it landed in 80 of 112 tries, so it probably also has a faster way to split than this one."]}, "run_times": ["a search for a fragment's poses with the learned potential PET-MAD (69 atoms): 643 s on 16 vCPUs (AMD EPYC).", "a search for a step's saddles with the learned potential PET-MAD (69 atoms): 345 s on 16 vCPUs (AMD EPYC).", "rev-vdW-DF2 search for a saddle and its ends in our DFT code, with the learned potential PET-MAD choosing the steps, 2 runs (69 atoms): 1,222 to 2,087 s each on 16 vCPUs (AMD EPYC).", "rev-vdW-DF2 relaxation of a slab in our DFT code (64 atoms): 78 s on 16 vCPUs (Intel Xeon).", "rev-vdW-DF2 single point on a slab in our DFT code, with a search for lower electronic states, 3 runs (64 to 69 atoms): 122 to 322 s each on 16 vCPUs (AMD EPYC, Intel Xeon).", "r²SCAN+rVV10 single point on a slab in our DFT code, with a search for lower electronic states, 2 runs (64 to 69 atoms): 139 to 151 s each on 16 vCPUs (AMD EPYC).", "optB88-vdW single point on a slab in our DFT code, with a search for lower electronic states, 2 runs (64 to 69 atoms): 45 to 194 s each on 16 vCPUs (AMD EPYC, Intel Xeon).", "RPBE single point on a slab in our DFT code, with a search for lower electronic states, 2 runs (64 to 69 atoms): 29 to 67 s each on 16 vCPUs (AMD EPYC).", "searches for saddles and their ends with a learned potential, and not DFT (69 atoms): 26 s on one shared H100.", "rev-vdW-DF2 force constants of an adsorbate by finite differences in our DFT code (69 atoms): 900 s on 16 vCPUs (Intel Xeon)."]}